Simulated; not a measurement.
{"formula": "BaSr2Au", "space_group": "R3m", "property": "electric field gradients and quadrupole couplings", "method": {"name": "r²SCAN", "program": "dft", "known_error": "These runs use the DFT code's usual PAW data, as the ground state did."}, "notes": ["The gradients are for atoms at rest. Vzz is the tensor's principal value of largest size. A coupling is the size of eQVzz/h, for the isotope's tabulated quadrupole moment Q (Stone, IAEA, INDC(NDS)-0833, 2021). A site's number counts its element's sites in the structure's order.", "Spin–orbit coupling is left out, which can move the gradients at and beside Au. In our tests it moved some heavy elements' by next to nothing, and Bi's in Bi₂Se₃ by over half.", "The gradients are those of the magnetic state, whose order, uneven filling of the orbitals or slight distortion can give a site a gradient or an asymmetry that the structure's symmetry forbids. Where it makes a site's atoms differ, the largest is given. An NQR line leaves out the hyperfine field of that order, which would split it.", "The remaining notes are on the crystal's structure and ground state.", "r²SCAN can give a metal moments that are too large, or that the real one lacks, and can choose the wrong order."], "caution": "Some of these results are doubtful; see the notes after them.", "values": {"sites": {"Ba": {"Vzz_1e21_V_per_m2": -1.22, "asymmetry": 0.0, "isotope": "137Ba", "quadrupole_coupling_size_MHz": 6.94, "highest_NQR_line_MHz": 3.47}, "Sr1": {"Vzz_1e21_V_per_m2": 1.0, "asymmetry": 0.0, "isotope": "87Sr", "quadrupole_coupling_size_MHz": 7.39, "highest_NQR_line_MHz": 1.23}, "Sr2": {"Vzz_1e21_V_per_m2": 0.94, "asymmetry": 0.0, "isotope": "87Sr", "quadrupole_coupling_size_MHz": 6.94, "highest_NQR_line_MHz": 1.16}, "Au": {"Vzz_1e21_V_per_m2": 0.85, "asymmetry": 0.0, "Vzz_axis": "along c", "isotope": "197Au", "quadrupole_coupling_size_MHz": 11.2, "highest_NQR_line_MHz": 5.62}}}, "structure": {"cell": {"a": 4.542, "c": 32.578}, "sites": [["Ba", "3a", 0, 0, 0], ["Sr", "3a", 0, 0, 0.2197], ["Sr", "3a", 0, 0, 0.4485], ["Au", "3a", 0, 0, 0.8342]], "relaxed_in": "r²SCAN", "starting_structure": "a calculated one from the Alexandria database"}, "ground_state": {"method": "r²SCAN", "program": "dft", "energy_above_hull_meV_per_atom": null, "magnetic_order": "antiferromagnetic"}, "notes_on_the_results": {"notes": ["At Au, a coarser mesh of k-points changes the gradient by 6%.", "By Löwdin's projections in the DFT code, Au's d orbitals hold 9.70 electrons, and dxy + dx²−y² − (dxz + dyz)/2 − dz² is 0.00, with z along the axis of Vzz. These counts move charge from anions to cations, so they compare only between sites with like neighbours, and to about 0.03 electron. A positive imbalance makes Vzz more positive, but uneven p orbitals, which aren't counted, often outweigh it.", "The gradient at Au is less sure than the known error says. Those of linear gold(I) were 11 to 38% too small, and those of square-planar gold(III) up to 1.9 mm/s off, most of all where the measured one is near zero.", "At Ba, Sr1 and Sr2, a coarser mesh of k-points may change the gradient by up to a quarter, or by 0.04 × 10²¹ V/m² where it is small.", "The remaining notes are on the crystal's structure and ground state.", "We don't give the energy above the hull, which is in doubt."]}, "run_times": {"this_property": ["r²SCAN single point with electric field gradients (8 atoms, 1,323 k-points, spin-polarised): 2.9 min on 16 vCPUs (Intel Xeon).", "r²SCAN single point with electric field gradients on a coarser k-mesh as a check (8 atoms, 529 k-points, spin-polarised): 3.9 min on 4 vCPUs (Intel Xeon).", "r²SCAN single point, 2 runs (8 atoms, 121 k-points, spin-polarised): 4.2 to 7.0 min each on 4 vCPUs (Intel Xeon).", "Together these used 1.8 vCPU-hours."]}}